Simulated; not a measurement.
{"formula": "LaMn4Se8", "space_group": "R-3m", "property": "band gap", "method": {"name": "HSE06, without phonons or spin–orbit coupling", "program": "dft", "known_error": "In our tests HSE06 and r²SCAN disagreed on which magnets are half-metals, as on Co₂MnSi and Co₂FeSi, and we have no test of one spin's gap against measurement."}, "notes": ["HSE06 exaggerates a metal's splitting of the spins, and can make a half-metal of one that really has no such gap, or no moments.", "The calculation keeps the crystal's symmetry, so it could miss a gap that needs orbitals or charges to order, or atoms to pair.", "The remaining notes are on the crystal's structure and ground state.", "Without a U, r²SCAN+rVV10 can turn an insulating sulfide or selenide with moments into a metal, as r²SCAN did GaV₄S₈ in our tests, though most such metals had no gap in HSE06 either.", "r²SCAN+rVV10 can give a metal moments that are too large, or that the real one lacks, and can choose the wrong order."], "caution": "The crystal's structure or ground state is in some doubt; see the notes after the results.", "values": {"band_gap_eV": 0.0, "gap_of_one_spin_eV": 2.06}, "structure": {"cell": {"a": 7.375, "c": 21.023}, "sites": [["La", "3a", 0, 0, 0], ["Mn", "3b", 0, 0, 0.5], ["Mn", "9d", 0.5, 0, 0.5], ["Se", "6c", 0, 0, 0.2319], ["Se", "18h", 0.1662, 0.8338, 0.0984]], "relaxed_in": "r²SCAN+rVV10", "starting_structure": "a calculated one from the Alexandria database"}, "ground_state": {"method": "r²SCAN+rVV10", "program": "dft", "energy_above_hull_meV_per_atom": 110, "band_gap_eV": 0.0, "magnetic_order": "ferromagnetic", "kind_of_order_is_decided_in_this_method": false}, "notes_on_the_results": {"notes": ["It is a half-metal in HSE06: the minority spin has a gap of 2.06 eV, with the Fermi level about 0.7 eV above the gap's lower edge.", "In r²SCAN+rVV10 it is a half-metal too.", "The remaining notes are on the crystal's structure and ground state.", "The magnetic order is undecided, since the lowest states are too close to rank with confidence.", "The Mn ions lie on a symmetry axis and, by a rough count from the net moment, may have their d level partly filled, and no run started from a Jahn–Teller distortion that alternates from ion to ion. So r²SCAN+rVV10 could have missed a gap that needs such a distortion, or an order of the orbitals or charges."]}, "run_times": {"this_property": ["HSE06 single point with band energies (13 atoms, 4×4×4 k-mesh, bands at 4 k-points, spin-polarised): 4.3 min on 16 vCPUs (Intel Xeon).", "HSE06 single point with band energies (13 atoms, 4×4×4 k-mesh, bands at 4 k-points, spin-polarised): 2.7 min on 32 vCPUs (Intel Xeon).", "PBEsol+U single point, 2 runs (13 atoms, 2×2×2 k-mesh, spin-polarised): 8 to 10 s each on 4 vCPUs (Intel Xeon).", "PBEsol+U search for the lowest filling of the orbitals (13 atoms, 2×2×2 k-mesh, spin-polarised, light settings): 21 s on 4 vCPUs (Intel Xeon).", "Together these used 2.6 vCPU-hours."]}}